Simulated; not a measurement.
{"material": "HfO2 with Lu on 12.5% of the cation sites and Nb on 12.5% of the cation sites, stress-free", "series": ["Fluorite oxides with 4 Lu on cation sites and 4 Nb on cation sites, in a cell of 32 formula units, stress-free: the host changes", "HfO2 with 4 X on cation sites and 4 Nb on cation sites, in a cell of 32 formula units, stress-free: the element X changes", "HfO2 with n Lu on cation sites and n Nb on cation sites, in a cell of 32 formula units, stress-free: the number n changes"], "method": "Plane-wave PAW DFT in our DFT code, with static nuclei, in a neutral periodic cell of 32 formula units, Hf24Lu4Nb4O64. Structures were searched with the learned potential PET-MAD, which also proposed the steps, and relaxed on r²SCAN+rVV10's forces at the k-point (¼, ¼, ¼). Values in r²SCAN, PBEsol and LDA are each relaxed again in that functional, on its own lattice, and HSE06's are single points on the r²SCAN+rVV10 structures. Energies, gaps and charges are taken on four k-points that include Γ, after a search for lower electronic states, which also tries spin in the main method, and in the others if the gap is narrow. A gap is between the last filled and the first empty level there, a defect's included. The smooth cutoff is centred at 570 eV, or 510 eV in HSE06. The cell's edges are free and its angles held, but for the monoclinic phase's own. The polar phase's long axis is a, its polar and spacer layers alternate along b, and its polar axis is c. Space groups are those of the pure oxides. Each phase was tested for a plateau by relaxing its atoms further, towards 0.001 eV/Å, and then its cell if they moved, and any fall of over 0.5 meV per formula unit was kept. The cations are in one fixed quasi-random arrangement. Coordinations are Hoppe's effective ones, with their weighted bond lengths. The search for the tetragonal phase leans against forms in which Hf and Zr lose their eighth bond, and of two searches for a sevenfold phase, one that keeps it whole is preferred to one that half collapses. Two cells' levels are lined up by the mean electrostatic potential at their O atoms. There is no vibrational, surface or interface energy.", "known_errors": ["The checks against measurements give mean differences, for r²SCAN+rVV10 unless another method is named. Our marks were set beforehand. A value's is in brackets, and changes between compositions or stresses have to be within 50% of their size, with 80% going the right way.", "The polar phase's lattice constants, against measured ones of HfO2 with Ce, Y or Zr and of ZrO2: 0.6% off on 16 values (mark 1%). This met our marks.", "The HSE06 gap, against a film of Hf0.5Zr0.5O2: 6% too high on 1 value (mark 10%). This met our marks.", "The tetragonal phase's energy over the monoclinic's at 0 K, against the heats of that change in hot HfO2 and ZrO2: 28% too high on 2 values (mark 30%); the change is 98% off. This missed our marks.", "Whether the dopants with which one lab found a high remanent polarisation (Y, La, Sr, Ba, Nd, Sm and Er) favour polar over monoclinic HfO2, at 6.25%, more than those with a low one (Al, Ga, In, Mg, Co and Ni): 42 of 42 pairs go the right way. This met our marks. The order within either group wasn't tested.", "Which way HfO2's phases move with more Y, Sr, Ba, Mg or Ce, against experiment: 5 of 6 go the right way. This met our marks. The wrong one is Mg's.", "Other dopants weren't checked, nor the effects of vacancies or strain.", "VASP's r²SCAN+rVV10 differs by 6% on 23 energies (of 36 meV per formula unit on average).", "In undoped crystals, on 33 energies (of 47 meV per formula unit on average), the differences from the RPA are 6% for r²SCAN+rVV10, 33% for r²SCAN, 13% for PBEsol, 35% for LDA and 50% for HSE06.", "A doped cell's stress-free phases are searched twice, the second time harder. So a lower form may remain.", "Another quasi-random arrangement of the dopants changed 84 energies between phases by 24% on average, and 28 meV per formula unit at most."], "energy_over_the_polar_phase_meV_per_formula_unit": {"monoclinic (P2₁/c)": {"r²SCAN+rVV10": -30.3, "r²SCAN": -46.7, "PBEsol": -47.8, "LDA": -37.4, "HSE06": -53.7, "methods_agree_on_the_sign": "yes"}, "antipolar orthorhombic (Pbca)": {"r²SCAN+rVV10": -17.1, "r²SCAN": -12.6, "PBEsol": -14.2, "LDA": -16.7, "HSE06": -9.6, "methods_agree_on_the_sign": "yes"}, "tetragonal (P4₂/nmc)": {"r²SCAN+rVV10": 26.7, "r²SCAN": 26.0, "PBEsol": 26.5, "LDA": 25.5, "HSE06": 16.8, "methods_agree_on_the_sign": "yes"}, "non-polar orthorhombic (Pbcn)": {"r²SCAN+rVV10": 52.8, "r²SCAN": 8.1, "PBEsol": 48.1, "LDA": 109.1, "HSE06": -20.7, "methods_agree_on_the_sign": "no"}}, "lowest_of_these": {"r²SCAN+rVV10": "monoclinic", "r²SCAN": "monoclinic", "PBEsol": "monoclinic", "LDA": "monoclinic", "HSE06": "monoclinic"}, "r²SCAN+rVV10_over_the_polar_phase_in_two_other_quasi_random_arrangements_searched_once_meV_per_formula_unit": [{"monoclinic": -45.2, "antipolar": -17.8, "tetragonal": 42.5, "Pbcn": 44.7}, {"monoclinic": -38.3, "antipolar": -16.5, "tetragonal": 33.9, "Pbcn": 33.9}], "changes": {"from": "HfO2, stress-free", "the monoclinic (P2₁/c) phase's energy over the polar phase's, in meV per formula unit": {"r²SCAN+rVV10": 13.9, "r²SCAN": 15.0, "PBEsol": 13.0, "LDA": 12.2, "HSE06": 15.6, "methods_agree_on_the_sign": "yes"}, "the antipolar orthorhombic (Pbca) phase's energy over the polar phase's, in meV per formula unit": {"r²SCAN+rVV10": 2.7, "r²SCAN": 3.4, "PBEsol": 2.5, "LDA": 1.9, "HSE06": 3.8, "methods_agree_on_the_sign": "too close to tell"}, "the tetragonal (P4₂/nmc) phase's energy over the polar phase's, in meV per formula unit": {"r²SCAN+rVV10": -54.6, "r²SCAN": -56.7, "PBEsol": -48.8, "LDA": -42.8, "HSE06": -60.4, "methods_agree_on_the_sign": "yes"}, "the non-polar orthorhombic (Pbcn) phase's energy over the polar phase's, in meV per formula unit": {"r²SCAN+rVV10": -13.1, "r²SCAN": -12.3, "PBEsol": -14.5, "LDA": -13.9, "HSE06": -16.6, "methods_agree_on_the_sign": "yes"}, "the polar phase's gap, in eV": {"r²SCAN+rVV10": -1.64, "r²SCAN": -1.6, "PBEsol": -1.41, "LDA": -1.43, "HSE06": -1.63, "methods_agree_on_the_sign": "yes"}, "the polar phase's last filled and first empty levels, in eV": {"HSE06": [0.13, -1.5]}}, "phases": {"polar orthorhombic (Pca2₁)": {"search": "PET-MAD relaxed 51 starts, of which 51 kept this phase, and r²SCAN+rVV10 refined 2.", "r²SCAN+rVV10": {"a_b_c_A": [5.239, 5.024, 5.055], "volume_per_cation_site_A3": 33.26, "by_element": {"Lu": {"coordination": 6.7, "bond_A": 2.222, "bader_charge_e": 2.22}, "Hf": {"coordination": 6.7, "bond_A": 2.131, "bader_charge_e": 2.73}, "Nb": {"coordination": 6.4, "bond_A": 2.039, "bader_charge_e": 2.88}, "O": {"coordination": 3.3, "bond_A": 2.123, "bader_charge_e": -1.34}}, "mean_anion_shifts_from_fluorite_A": {"tetragonal_along_a": 0.355, "polar_along_c": 0.288, "antipolar_along_c": 0.284}, "rms_shift_from_the_pure_phase_A": 0.08}, "r²SCAN": {"a_b_c_A": [5.258, 5.037, 5.071]}, "PBEsol": {"a_b_c_A": [5.235, 5.023, 5.052]}, "LDA": {"a_b_c_A": [5.187, 4.982, 5.007]}, "gap_eV": {"r²SCAN+rVV10": 3.34, "r²SCAN": 3.38, "PBEsol": 2.97, "LDA": 2.94, "HSE06": 4.51}}, "monoclinic (P2₁/c)": {"search": "PET-MAD relaxed 51 starts, of which 51 kept this phase, and r²SCAN+rVV10 refined 2.", "r²SCAN+rVV10": {"a_b_c_A": [5.259, 5.094, 5.195], "angles_deg": [90.0, 90.0, 99.2], "volume_per_cation_site_A3": 34.35, "by_element": {"Lu": {"coordination": 6.7, "bond_A": 2.21, "bader_charge_e": 2.21}, "Hf": {"coordination": 6.7, "bond_A": 2.126, "bader_charge_e": 2.72}, "Nb": {"coordination": 6.4, "bond_A": 2.041, "bader_charge_e": 2.88}, "O": {"coordination": 3.4, "bond_A": 2.122, "bader_charge_e": -1.34}}}, "r²SCAN": {"a_b_c_A": [5.302, 5.119, 5.191], "angles_deg": [90.0, 90.0, 99.4]}, "PBEsol": {"a_b_c_A": [5.275, 5.103, 5.184], "angles_deg": [90.0, 90.0, 99.6]}, "LDA": {"a_b_c_A": [5.211, 5.051, 5.152], "angles_deg": [90.0, 90.0, 99.5]}, "gap_eV": {"r²SCAN+rVV10": 3.17, "r²SCAN": 3.2, "PBEsol": 2.78, "LDA": 2.77, "HSE06": 4.31}, "last_filled_and_first_empty_levels'_shifts_from_the_polar_phase_eV": {"HSE06": [0.01, -0.19]}}, "antipolar orthorhombic (Pbca)": {"search": "PET-MAD relaxed 51 starts, of which 51 kept this phase, and r²SCAN+rVV10 refined 2.", "r²SCAN+rVV10": {"a_b_c_A": [5.222, 4.996, 5.059], "volume_per_cation_site_A3": 33.0, "by_element": {"Lu": {"coordination": 6.8, "bond_A": 2.222, "bader_charge_e": 2.22}, "Hf": {"coordination": 6.8, "bond_A": 2.134, "bader_charge_e": 2.73}, "Nb": {"coordination": 6.6, "bond_A": 2.047, "bader_charge_e": 2.88}, "O": {"coordination": 3.4, "bond_A": 2.126, "bader_charge_e": -1.34}}}, "r²SCAN": {"a_b_c_A": [5.233, 5.011, 5.074]}, "PBEsol": {"a_b_c_A": [5.22, 4.995, 5.056]}, "LDA": {"a_b_c_A": [5.178, 4.952, 5.01]}, "gap_eV": {"r²SCAN+rVV10": 3.26, "r²SCAN": 3.27, "PBEsol": 2.89, "LDA": 2.88, "HSE06": 4.44}, "last_filled_and_first_empty_levels'_shifts_from_the_polar_phase_eV": {"HSE06": [-0.07, -0.14]}}, "tetragonal (P4₂/nmc)": {"search": "PET-MAD relaxed 51 starts, of which 51 kept this phase, and r²SCAN+rVV10 refined 2.", "r²SCAN+rVV10": {"a_b_c_A": [5.082, 5.167, 5.067], "volume_per_cation_site_A3": 33.27, "by_element": {"Lu": {"coordination": 7.7, "bond_A": 2.278, "bader_charge_e": 2.24}, "Hf": {"coordination": 6.7, "bond_A": 2.139, "bader_charge_e": 2.74}, "Nb": {"coordination": 4.3, "bond_A": 1.918, "bader_charge_e": 2.84}, "O": {"coordination": 3.1, "bond_A": 2.12, "bader_charge_e": -1.34}}, "rms_shift_from_the_pure_phase_A": 0.18, "share_of_Hf_and_Zr_with_eight_bonds_of_those_that_vacancies_allow": 0.88}, "r²SCAN": {"a_b_c_A": [5.094, 5.194, 5.079]}, "PBEsol": {"a_b_c_A": [5.082, 5.159, 5.065]}, "LDA": {"a_b_c_A": [5.038, 5.096, 5.021]}, "gap_eV": {"r²SCAN+rVV10": 3.51, "r²SCAN": 3.56, "PBEsol": 3.12, "LDA": 3.03, "HSE06": 4.72}, "last_filled_and_first_empty_levels'_shifts_from_the_polar_phase_eV": {"HSE06": [-0.1, 0.11]}}, "non-polar orthorhombic (Pbcn)": {"search": "PET-MAD relaxed 51 starts, of which 51 kept this phase, and r²SCAN+rVV10 refined 2.", "r²SCAN+rVV10": {"a_b_c_A": [5.72, 4.912, 5.207], "volume_per_cation_site_A3": 36.57, "by_element": {"Lu": {"coordination": 5.8, "bond_A": 2.182, "bader_charge_e": 2.23}, "Hf": {"coordination": 5.8, "bond_A": 2.079, "bader_charge_e": 2.74}, "Nb": {"coordination": 5.5, "bond_A": 1.977, "bader_charge_e": 2.9}, "O": {"coordination": 2.8, "bond_A": 2.072, "bader_charge_e": -1.35}}}, "r²SCAN": {"a_b_c_A": [5.752, 4.914, 5.228]}, "PBEsol": {"a_b_c_A": [5.726, 4.912, 5.205]}, "LDA": {"a_b_c_A": [5.643, 4.892, 5.148]}, "gap_eV": {"r²SCAN+rVV10": 3.89, "r²SCAN": 3.9, "PBEsol": 3.53, "LDA": 3.51, "HSE06": 5.13}, "last_filled_and_first_empty_levels'_shifts_from_the_polar_phase_eV": {"HSE06": [-0.35, 0.27]}}}, "r²SCAN+rVV10_structure_of_the_polar_phase": {"cell_A": [[10.478, 0.0, 0.0], [0.0, 10.049, 0.0], [0.0, 0.0, 10.109]], "fractional_positions": {"Lu": "0.0135 0.0070 0.0024; 0.4865 0.2412 0.2529; 0.5168 0.5054 0.5011; 0.7643 0.7452 0.9985", "Hf": "0.0182 0.0077 0.5010; 0.9869 0.2410 0.2526; 0.9879 0.2405 0.7525; 0.0142 0.5079 0.0009; 0.0163 0.5070 0.4997; 0.9824 0.7421 0.2517; 0.9817 0.7423 0.7496; 0.2349 0.0095 0.2477; 0.2337 0.0092 0.7510; 0.2647 0.2382 0.9978; 0.2692 0.2387 0.4995; 0.2322 0.5085 0.7542; 0.2663 0.7435 0.0001; 0.2647 0.7417 0.5013; 0.5174 0.0129 0.9998; 0.5155 0.0083 0.4963; 0.4826 0.2408 0.7491; 0.5153 0.5085 0.9997; 0.4850 0.7414 0.2511; 0.7351 0.0102 0.2493; 0.7356 0.0098 0.7519; 0.7651 0.2421 0.9989; 0.7665 0.2380 0.4971; 0.7667 0.7407 0.4977", "Nb": "0.2330 0.5092 0.2492; 0.4822 0.7425 0.7501; 0.7317 0.5105 0.2460; 0.7339 0.5083 0.7492", "O": "0.1343 0.1536 0.1300; 0.1187 0.1437 0.3760; 0.1333 0.1438 0.6252; 0.1237 0.1503 0.8719; 0.0662 0.4167 0.1886; 0.1861 0.4110 0.4230; 0.0662 0.4095 0.6795; 0.1828 0.4116 0.9330; 0.1388 0.6400 0.1285; 0.1153 0.6429 0.3754; 0.1352 0.6416 0.6251; 0.1143 0.6439 0.8770; 0.0725 0.9062 0.1892; 0.1858 0.9096 0.4344; 0.0688 0.9088 0.6795; 0.1925 0.9100 0.9283; 0.3764 0.1052 0.1213; 0.3669 0.0945 0.3777; 0.3835 0.1017 0.6261; 0.3705 0.1052 0.8731; 0.3095 0.3555 0.1817; 0.4329 0.3270 0.4436; 0.3165 0.3416 0.6832; 0.4331 0.3400 0.9342; 0.3830 0.6035 0.1272; 0.3569 0.6038 0.3713; 0.3880 0.6143 0.6337; 0.3648 0.6072 0.8766; 0.3208 0.8403 0.1775; 0.4358 0.8334 0.4329; 0.3190 0.8373 0.6859; 0.4394 0.8356 0.9232; 0.6361 0.1415 0.1211; 0.6243 0.1404 0.3782; 0.6327 0.1409 0.6262; 0.6158 0.1539 0.8749; 0.5749 0.4172 0.1777; 0.6911 0.4069 0.4158; 0.5745 0.4107 0.6941; 0.6883 0.4177 0.9283; 0.6327 0.6408 0.1296; 0.6231 0.6469 0.3720; 0.6405 0.6443 0.6333; 0.6071 0.6427 0.8687; 0.5678 0.9084 0.1783; 0.6831 0.9089 0.4323; 0.5619 0.8983 0.6812; 0.6802 0.9222 0.9252; 0.8789 0.1168 0.1299; 0.8703 0.1028 0.3766; 0.8853 0.1113 0.6252; 0.8621 0.1128 0.8711; 0.8163 0.3524 0.1840; 0.9368 0.3356 0.4361; 0.8137 0.3500 0.6839; 0.9373 0.3369 0.9363; 0.8826 0.6019 0.1279; 0.8643 0.5997 0.3722; 0.8805 0.6024 0.6228; 0.8645 0.5914 0.8668; 0.8225 0.8447 0.1874; 0.9363 0.8341 0.4352; 0.8160 0.8428 0.6769; 0.9357 0.8327 0.9200"}}, "run_times": ["one phase's search with PET-MAD, and its r²SCAN+rVV10 relaxations in our DFT code, 20 runs (96 atoms): 166 to 899 s each on 8 vCPUs (AMD EPYC, Intel Xeon).", "tighter r²SCAN+rVV10 relaxations of the phases in our DFT code, 15 runs (96 atoms): 75 to 271 s each on 8 vCPUs (AMD EPYC, Intel Xeon).", "r²SCAN+rVV10 single points in our DFT code, with a search for lower electronic states and Bader charges (96 atoms): 4,154 s on 8 vCPUs (Intel Xeon).", "the phases, bands and saddle relaxed again in r²SCAN, in our DFT code, with steps from PET-MAD (96 atoms): 3,415 s on 8 vCPUs (Intel Xeon).", "tighter r²SCAN relaxations of the phases in our DFT code (96 atoms): 368 s on 8 vCPUs (Intel Xeon).", "r²SCAN single points in our DFT code, with a search for lower electronic states (96 atoms): 1,402 s on 8 vCPUs (Intel Xeon).", "the phases, bands and saddle relaxed again in PBEsol, in our DFT code, with steps from PET-MAD (96 atoms): 2,140 s on 8 vCPUs (Intel Xeon).", "tighter PBEsol relaxations of the phases in our DFT code (96 atoms): 290 s on 8 vCPUs (Intel Xeon).", "PBEsol single points in our DFT code, with a search for lower electronic states (96 atoms): 213 s on 8 vCPUs (AMD EPYC).", "the phases, bands and saddle relaxed again in LDA, in our DFT code, with steps from PET-MAD (96 atoms): 2,190 s on 8 vCPUs (Intel Xeon).", "tighter LDA relaxations of the phases in our DFT code (96 atoms): 251 s on 8 vCPUs (Intel Xeon).", "LDA single points in our DFT code, with a search for lower electronic states (96 atoms): 245 s on 8 vCPUs (Intel Xeon).", "HSE06 single points in our DFT code, with a search for lower electronic states (96 atoms): 8,616 s on 16 vCPUs (Intel Xeon).", "r²SCAN+rVV10 single points in our DFT code, with a search for lower electronic states, 3 runs (96 atoms): 106 to 337 s each on 16 vCPUs (AMD EPYC, Intel Xeon).", "HSE06 single points in our DFT code, with a search for lower electronic states (96 atoms): 102 s on one H100."]}